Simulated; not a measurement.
{"formula": "ZrPd4Au3", "space_group": "I4/mmm", "property": "Bader charges", "method": {"name": "r²SCAN, with Bader's analysis of the density", "program": "our DFT code", "known_error": "In our tests on over 100 crystals, our DFT code's and VASP's mean charges of an element differed by 0.01 e in the median, and by about 0.3 e at most, in perchlorates, where our DFT code's match a calculation with all the electrons."}, "notes": ["Sites are numbered by element in the order of the structure's list, and are given only where an element's atoms differ by 0.05 e or more.", "A Bader charge is not an oxidation state: in a salt it's usually smaller, and in an alloy it also counts how the atoms share the space.", "Our own script averages the atoms' charges, and gives any maximum of the density on a bond between two like atoms of a non-metal or metalloid to those atoms.", "Electrons between the atoms, as in an electride, count as an atom's unless the density has a maximum there.", "The values leave out spin–orbit coupling."], "structure": {"cell": {"a": 4.109, "c": 15.634}, "sites": [["Zr", "2a", 0, 0, 0], ["Pd", "8g", 0, 0.5, 0.1219], ["Au", "2b", 0, 0, 0.5], ["Au", "4e", 0, 0, 0.2539]], "relaxed_in": "r²SCAN", "starting_structure": "a calculated one from the Alexandria database"}, "values": {"mean_charges_e": {"Zr": 1.85, "Pd": -0.23, "Au": -0.31}, "charges_of_unlike_sites_e": {"Au1": -0.63, "Au2": -0.15}, "mean_basin_volumes_Å3": {"Zr": 12.3, "Pd": 16.2, "Au": 18.3}}, "ground_state": {"method": "r²SCAN", "program": "our DFT code", "energy_above_hull_meV_per_atom": 18, "magnetic_order": "none"}, "run_times": {"this_property": ["Our DFT code, r²SCAN single point with Bader charges (8 atoms, 800 k-points): 21 s on 4 vCPUs (AMD EPYC)."]}}